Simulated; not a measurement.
{"formula": "Cs6AgCl5", "space_group": "C2/m", "property": "refractive index and optical absorption", "method": {"name": "r²SCAN+rVV10 by independent particles, moved to HSE06's gap, without excitons, local fields, phonons or spin–orbit coupling", "program": "dft", "known_error": "In our tests on 54 crystals with direct gaps over 1.2 eV, it missed the refractive index measured below the gap by 3% on average, while Abbe numbers were about a quarter too high, and absorption near the edge was often only half the measured."}, "notes": ["The onsets share the error of HSE06's gap. In our tests on 80 compounds of Cu or Ag, HSE06 missed the measured gap by 0.35 eV on average, and was usually too narrow.", "Coordinates of k are in the reciprocal axes of the conventional cell.", "The remaining notes are on the crystal's structure and ground state.", "r²SCAN+rVV10 puts Cu's and Ag's filled d levels too high, so such a compound's gap is typically 1 to 2 eV too narrow, and can close."], "values": {"refractive_index_at_long_wavelengths": 1.72, "electronic_permittivity": 2.96, "refractive_index_at_589_nm": 1.81, "birefringence_at_long_wavelengths": 0.003, "birefringence_at_589_nm": 0.006, "abbe_number": 8.1, "onset_of_direct_absorption_at_1_per_μm_eV": 3.22, "onset_above_band_gap_eV": 0.04, "onset_of_direct_absorption_at_10_per_μm_eV": 3.31, "direct_absorption_at_589_nm_per_μm": 0, "efficiency_of_an_ideal_solar_cell_0.5_μm_thick_by_direct_absorption_percent": 2.7}, "structure": {"cell": {"a": 8.575, "b": 14.856, "c": 8.573, "beta": 109.52}, "sites": [["Cs", "4i", 0.2607, 0, 0.7448], ["Cs", "8j", 0.241, 0.327, 0.7432], ["Ag", "2a", 0, 0, 0], ["Cl", "2d", 0, 0.5, 0.5], ["Cl", "4g", 0, 0.3322, 0], ["Cl", "4h", 0, 0.1621, 0.5]], "relaxed_in": "r²SCAN+rVV10", "starting_structure": "a calculated one from the Alexandria database"}, "ground_state": {"method": "r²SCAN+rVV10", "program": "dft", "energy_above_hull_meV_per_atom": 80, "magnetic_order": "none"}, "notes_on_the_results": {"notes": ["Every transition is moved up by 0.33 eV, which makes the least direct gap 3.21 eV, as in HSE06. The band gap in HSE06 is 3.18 eV, and without phonons nothing is absorbed between the two.", "The transition across r²SCAN+rVV10's least direct gap, at the zone-boundary point k = (0, 0, 0.5), is allowed: its Kane energy 2|p|²/m is 1.55 eV, as a mean over polarisations.", "The polarisations' onsets lie close together: their spread, from where one reaches 1 per μm to where all do, is 0.07 eV.", "Up to 10 eV, the mean ε₂, smoothed by 0.1 eV, has peaks of 5.1 at 3.5 eV, 2.5 at 6.2 eV and 2.3 at 9.4 eV.", "Sunlight (AM1.5G) offers 1.1 mA/cm² above the band gap of 3.18 eV, of which a film 500 nm thick on a mirror, with no reflection at its front, absorbs 1.0. With only the radiative loss of a perfect absorber with that gap, a film's efficiency would be 2.7%."]}, "run_times": {"this_property": ["HSE06 single point with band energies (12 atoms, 3×3×3 k-mesh, bands at 8 k-points): 30 s on 32 vCPUs (Intel Xeon).", "r²SCAN+rVV10 single point with independent-particle optics (12 atoms, 36 k-points, 139 bands, k·p interpolation between the k-points): 2.0 min on 4 vCPUs (Intel Xeon).", "r²SCAN+rVV10 single point with independent-particle optics (12 atoms, 36 k-points, 1 k-point for the optics, 33 empty bands): 62 s on 4 vCPUs (Intel Xeon).", "Together these used 28 vCPU-minutes."]}}